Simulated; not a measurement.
{"formula": "Mg2Si", "space_group": "Fm-3m", "property": "the electronic and static permittivities, Born charges and optical vibrations at Γ", "method": {"name": "the dielectric response, starting from the crystal as relaxed in r²SCAN+D4", "program": "our DFT code", "run_in": "r²SCAN+D4", "as_run": ["Our DFT code calculated the response to a field by perturbation theory in r²SCAN, and the vibrations at Γ from displacements in r²SCAN+D4, for the relaxed crystal."], "by_quantity": ["birefringence: r²SCAN, of the electrons alone, at long wavelengths; in size", "electronic permittivity: r²SCAN", "refractive index: r²SCAN, of the electrons alone, at long wavelengths"], "in_general": "Perturbation theory gives the electronic permittivity and, except in most magnets, the Born charges. Where it can't take the ground state's functional, another stands in. Harmonic vibrations give the ions' part. Against measurements, r²SCAN's electronic permittivity was typically 5% off (HSE06's 2%), at worst 31% high or 66% low, and the top frequency 3%. Across 120 crystals, r²SCAN's static permittivity was typically 4% off below 20, and 21% above. Our DFT code gives the electrons' response and force constants. A repeat uses VASP. Our own scripts take slopes where runs give only forces or Berry phases, impose symmetry and sum rules, find the modes, and apply Gonze and Lee's formulas."}, "notes": ["Our DFT code calculated the response to a field by perturbation theory in r²SCAN, and the vibrations at Γ from displacements in r²SCAN+D4, for the relaxed crystal."], "structure": {"cell": {"a": 6.318}, "sites": [["Mg", "8c", 0.25, 0.25, 0.25], ["Si", "4a", 0, 0, 0]], "relaxed_in": "r²SCAN+D4", "starting_structure": "a measured one from the Crystallography Open Database"}, "values": {"electronic_permittivity": "12.69 (in r²SCAN)", "static_permittivity": 19.4, "refractive_index": "3.562 (in r²SCAN)", "birefringence": "0 (in r²SCAN)", "lowest_optical_vibration_at_Γ_in_cm⁻¹": 268, "highest_vibration_at_Γ_without_the_longitudinal_shift_in_cm⁻¹": 289, "highest_vibration_at_Γ_with_the_longitudinal_shift_in_cm⁻¹": 357}, "notes_on_the_results": {"notes": ["Electronic permittivity ε∞, with the ions held: 12.69. Well below the gap and above the vibrations, the mean gives a refractive index of 3.562.", "Born charges in e, as means over directions: Mg +1.79, Si −3.57.", "Static permittivity, with the ions free and the cell held: 19.4. The ions' part comes from the vibration at 289 cm⁻¹, whose kinetic energy is 63% Si and 37% Mg.", "Optical vibrations at Γ, without the longitudinal shift, in cm⁻¹: 268 (×3), 289* (×3). Those marked * are infrared-active. The lowest one's kinetic energy is 100% Mg, and the highest one's 63% Si and 37% Mg. With the field that a long polar wave brings, the highest frequency in any direction is 357 cm⁻¹."]}, "run_times": {"this_calculation": ["Our DFT code, r²SCAN+D4 finite-difference Γ-point phonons with their ground state (3 atoms, 6×6×6 k-mesh): 4 s on 4 vCPUs (Intel Xeon).", "Our DFT code, r²SCAN DFPT permittivity and Born charges with their ground state (3 atoms, 6×6×6 k-mesh, 8×8×8 k-mesh for the field's response in a reduced basis): 18 s on 4 vCPUs (Intel Xeon).", "Together these used 88 vCPU-seconds."]}}